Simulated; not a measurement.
{"step": "Al(iPr-amd)(C2H5)* → Al(iPr-amd)* + C2H5*", "abbreviations": {"iPr-amd": "N,N'-diisopropylacetamidinate, C8H17N2"}, "face": "θ-CuAl₂(001)", "about": "Part of a network of reactions for the thermal atomic layer deposition of CuAl2 on itself. The slab was cut from the crystal at rev-vdW-DF2's lattice (a = 6.044, c = 4.870 Å), and is 7.1 Å thick, with its lowest 55% of atoms held and Al outermost. In rev-vdW-DF2 it had the lowest surface energy of 29 endings of 9 low-index faces that aren't polar, each in its smallest cell, at chemical potentials midway between those of the film's equilibria with its two neighbouring solids. In rev-vdW-DF2's tests of this slab with Cl, CO and an adatom, a finer k-mesh than the energies' moved an energy of adsorption by up to 0.07 eV (5.8%), a wider cell (where the site was the same) by 0.02 eV (1.8%), and more held layers by 0.10 eV (8.0%), where the percentages are of those energies' mean size. The film is taken to be this form of the crystal, though it may grow in another, or be amorphous.", "method": "Plane-wave PAW DFT in our DFT code. rev-vdW-DF2 made the structures and vibrations, from starts that learned potentials proposed, and r²SCAN+rVV10, optB88-vdW and RPBE are single points on those structures. optB88-vdW is close kin to rev-vdW-DF2, so their agreement shows little, and RPBE has no dispersion, so it binds large fragments too weakly. A star marks what is adsorbed. Each fragment is alone in its cell on a clean face, where a film that grows is crowded and rough. Energies are electronic, with no zero-point energy unless they say so. The slab is Al80Cu30, with its lowest 60 atoms held, in a cell of 1.83 nm² by 27.5 Å, with a dipole correction. Its k-mesh is 2×2 shifted for structures and 3×3 for energies, which are extrapolated from a Gaussian smearing of 0.2 eV. Each energy had a search for lower electronic states. rev-vdW-DF2's also tested for a magnet, and the other methods have spin only where it found one. Wavenumbers are with the slab held still, so by the reduced mass the stretch of a bond to one of its atoms is too low, by up to about half where that atom is much the lighter. Reactants and products are each at their lowest found, and apart, from runs that aren't among those timed here. Atoms count as bonded within 1.22 times the sum of their covalent radii plus 0.1 Å, and hollows of different stacking aren't told apart.", "search": "The learned potential PET-MAD began 18 scans and 40 guesses with the bonds half made, and refined the lowest, which it also tried at 24 other places. Another learned potential climbed from 32 copies of the lowest tops. DFT tried 3 of the lowest paths, and a lower one may exist. Moves between sites and conformers are taken to be faster than the step. One calculator jumped between all these structures, which is the likely cause of any warning on its trajectory's energy.", "known_errors": ["Against 15 barriers of small molecules on Ru, Rh, Ir and NiAl, derived from measurements (three are those of functionals that match molecular beams, one of them RPBE), the mean absolute error was 0.41 eV (46% of the mean size) in rev-vdW-DF2, 0.50 (55%) in r²SCAN+rVV10, 0.35 (39%) in optB88-vdW and 0.16 (18%) in RPBE. On average rev-vdW-DF2 put the 7 from the gas 0.56 eV (77%) too low, the 5 splittings on the surface 0.29 eV (31%) too low and the 3 recombinations 0.28 eV (22%) too high. In rev-vdW-DF2, 29 differences between them of over 0.2 eV (0.87 on average) were 58% off, and 86% had the right sign. So rev-vdW-DF2 missed our pass mark (0.2 eV and 25%, with differences under 50% off and 85% right in sign). RPBE met it. Trends between faces are barely tested. No measured case had a halogen, a precursor or a large ligand, or was on Mo or a silicide.", "In all 26 whole reactions that were checked against tabulated enthalpies (of metal halides, carbonyls and RuO₄), all four methods put the way from the gaseous precursor to the film too far uphill, by a mean 1.6 to 1.9 eV a molecule (47% to 57% of the mean size). Their spread doesn't show this error, and how it's shared among the steps is unknown.", "A random 162 steps were searched again on PET-MAD alone, about three times as hard and from another seed. In rev-vdW-DF2 its top was over 0.1 eV lower (about 14% of a typical barrier) in 24, and that much higher in 11. Only 10 of the lower ones were converged saddles that lead to the products, and those were at most 0.5 eV lower.", "As a test of the program alone, VASP made r²SCAN+rVV10 single points on the same structures for 1099 steps of smaller fragments without spin. Its barriers differed from our DFT code's by a mean 0.004 eV (0.6% of their mean size), and by at most 0.03."], "outcome": "The top is a saddle that was converged on DFT's forces, with a negative curvature along its mode. DFT relaxations from its two sides gave the structures before and after it. Those could stop at 0.05 eV/Å, so either may be a shelf and no true minimum.", "top_above_the_reactants_eV": {"rev-vdW-DF2": 0.79, "r²SCAN+rVV10": 0.59, "optB88-vdW": 0.93, "RPBE": 0.99, "range": "0.40 eV, 48% of their mean size (0.34 eV without RPBE)"}, "reaction_energy_eV": {"rev-vdW-DF2": 0.26, "r²SCAN+rVV10": 0.15, "optB88-vdW": 0.36, "RPBE": 0.23, "range": "0.21 eV, 84% of their mean size (0.21 eV without RPBE)", "signs": "agree"}, "rates": {"about": "By transition-state theory, at kT/h over the highest in free energy of the top and the two sides, with no tunnelling, diffusion or count of equivalent paths. Where two fragments meet, a constant is per site, and is to be multiplied by both coverages. The adsorbate's atoms vibrate harmonically on a rigid slab, with imaginary modes and those under 50 cm⁻¹ raised to that, which understates the entropy of what is loosely bound.", "°C": [200, 300, 400], "forward": {"rev-vdW-DF2_zero_point_change_to_the_top_eV": -0.04, "rev-vdW-DF2_prefactor_over_the_top_at_300_°C_per_s": "1.1e+12", "log10_rate_constant_per_s": {"rev-vdW-DF2": [4.1, 5.5, 6.5], "r²SCAN+rVV10": [6.2, 7.2, 7.9], "optB88-vdW": [2.6, 4.3, 5.5], "RPBE": [1.9, 3.7, 5.0], "range": [4.3, 3.5, 2.9], "range_without_RPBE": [3.6, 2.9, 2.4]}}, "backward": {"rev-vdW-DF2_zero_point_change_to_the_top_eV": -0.01, "rev-vdW-DF2_prefactor_over_the_top_at_300_°C_per_s": "4.8e+11", "log10_rate_constant_per_s": {"rev-vdW-DF2": [6.2, 7.2, 7.8], "r²SCAN+rVV10": [7.1, 7.9, 8.5], "optB88-vdW": [5.8, 6.8, 7.6], "RPBE": [3.7, 5.1, 6.1], "range": [3.4, 2.8, 2.4], "range_without_RPBE": [1.3, 1.1, 0.9]}}}, "in_rev-vdW-DF2": {"apart": {"Al(iPr-amd)(C2H5)*": "Al to 2 Al; C to 1 Al; N to 1 Al (×2)", "Al(iPr-amd)*": "Al to 4 Al and 1 Cu; C to 1 Al; N to 1 Al (×2)", "C2H5*": "C to 1 Al"}, "along_the_path": {"before": {"eV_against_the_top_on_the_structures_mesh": -0.63, "parting_Al1–C2_Å": 2.0, "bonded": "Al to 4 Al and 1 Cu; C to 1 Al; N to 1 Al (×2)"}, "top": {"eV_against_the_top_on_the_structures_mesh": 0.0, "parting_Al1–C2_Å": 2.3, "bonded": "Al to 4 Al and 1 Cu; C to 1 Al (×2); N to 1 Al (×2)"}, "after": {"eV_against_the_top_on_the_structures_mesh": -0.05, "parting_Al1–C2_Å": 3.11, "bonded": "Al to 4 Al and 1 Cu; C to 1 Al (×2); N to 1 Al (×2)"}}, "at_the_top": {"bonds_to_the_slab_Å": {"Al1–Cu(s)": [2.53], "Al1–Al(s)": [2.69, 2.7, 2.78, 2.79], "C2–Al(s)": [2.19], "C13–Al(s)": [2.22], "N14–Al(s)": [1.92], "N25–Al(s)": [1.99]}, "own_bonds_Å": {"Al1–C2": 2.3, "C2–C5": 1.53, "C9–C13": 1.53, "Al1–N14": 2.05, "C13–N14": 1.52, "N14–C15": 1.5, "C15–C17": 1.53, "C15–C21": 1.53, "Al1–N25": 2.06, "C13–N25": 1.52, "N25–C26": 1.51, "C26–C28": 1.53, "C26–C32": 1.54}, "bader_charge_e": -1.62, "bader_charges_e": {"Al1": 1.66, "C2": -0.8, "C5": 0.02, "C9": -0.0, "C13": -0.07, "N14": -1.49, "C15": 0.33, "C17": 0.01, "C21": 0.01, "N25": -1.45, "C26": 0.32, "C28": 0.01, "C32": 0.01}, "work_function_eV": {"clean": 4.06, "with_it": 3.33}, "d_band_centre_of_the_bonded_atoms_when_clean_eV": -3.83, "largest_move_of_a_slab_atom_Å": 0.54, "wavenumbers_cm-1": "28 64 79 85 96 105 128 136 141 156 163 183 197 200 221 231 240 256 263 267 272 279 299 311 331 363 374 400 409 429 440 444 506 533 547 680 743 765 829 847 862 892 894 907 920 930 938 948 980 1023 1054 1060 1094 1098 1117 1123 1148 1149 1158 1187 1297 1300 1315 1327 1344 1345 1354 1359 1364 1365 1378 1409 1413 1419 1425 1426 1429 1435 1436 1437 1444 1447 1455 2857 2894 2912 2913 2913 2920 2923 2931 2942 2948 2963 2970 2978 2982 2985 2986 2990 2995 2997 3004 3014 3046", "structure_Å": "Al1 0.00 0.00 1.65; C2 -2.14 0.23 2.46; H3 -1.41 0.73 3.13; H4 -2.89 1.05 2.37; C5 -2.74 -0.96 3.22; H6 -3.69 -1.29 2.76; H7 -2.95 -0.71 4.27; H8 -2.07 -1.83 3.20; C9 3.10 2.22 2.72; H10 2.94 2.14 3.81; H11 4.11 1.82 2.51; H12 3.14 3.29 2.48; C13 2.08 1.50 1.84; N14 2.02 -0.01 2.00; C15 2.59 -0.63 3.24; H16 2.59 0.15 4.02; C17 1.71 -1.77 3.75; H18 0.69 -1.43 3.98; H19 2.14 -2.19 4.66; H20 1.63 -2.57 3.00; C21 4.03 -1.11 3.07; H22 4.69 -0.32 2.71; H23 4.42 -1.47 4.04; H24 4.08 -1.95 2.36; N25 0.63 1.92 2.02; C26 0.35 2.79 3.22; H27 1.17 3.53 3.25; C28 -0.94 3.60 3.14; H29 -1.04 4.19 4.06; H30 -0.93 4.30 2.29; H31 -1.83 2.96 3.04; C32 0.36 2.01 4.55; H33 0.44 2.72 5.39; H34 1.20 1.31 4.63; H35 -0.57 1.45 4.70; Cu(s) -0.01 -0.01 -0.87; Al(s) 2.29 -0.50 0.17; Al(s) -0.20 -2.34 0.34; Al(s) -0.09 2.39 0.21; Al(s) -2.33 -0.02 0.29; Al(s) 2.88 2.27 -0.08"}}, "notes": ["Whatever has over nine atoms other than H is in a wider cell than the rest. Each energy is taken against its own cell's clean slab."], "doubts": ["Some of these results are doubtful; see the notes after them."], "notes_on_the_results": {"doubts": ["On a rigid slab the saddle has no imaginary mode, so its lowest one is left out of the rates."]}, "run_times": ["a search for a fragment's poses with the learned potential PET-MAD (145 atoms): 1,352 s on 16 vCPUs (AMD EPYC).", "a search for a step's saddles with the learned potential PET-MAD (145 atoms): 3,600 s on 16 vCPUs (Intel Xeon).", "rev-vdW-DF2 search for a saddle and its ends in our DFT code, with the learned potential PET-MAD choosing the steps, 2 runs (145 atoms): 2,733 to 9,895 s each on 16 vCPUs (Intel Xeon).", "rev-vdW-DF2 relaxation of a slab in our DFT code (110 atoms): 31 s on 16 vCPUs (AMD EPYC).", "rev-vdW-DF2 single point on a slab in our DFT code, with a search for lower electronic states, 3 runs (110 to 145 atoms): 26 to 977 s each on 16 vCPUs (AMD EPYC, Intel Xeon).", "r²SCAN+rVV10 single point on a slab in our DFT code, with a search for lower electronic states, 2 runs (110 to 145 atoms): 165 to 187 s each on 16 vCPUs (AMD EPYC).", "optB88-vdW single point on a slab in our DFT code, with a search for lower electronic states, 2 runs (110 to 145 atoms): 61 to 149 s each on 16 vCPUs (AMD EPYC, Intel Xeon).", "RPBE single point on a slab in our DFT code, with a search for lower electronic states, 2 runs (110 to 145 atoms): 47 to 96 s each on 16 vCPUs (AMD EPYC, Intel Xeon).", "searches for saddles and their ends with a learned potential, and not DFT (145 atoms): 43 s on one shared H100.", "rev-vdW-DF2 force constants of an adsorbate by finite differences in our DFT code, 6 runs (145 atoms): 1,000 to 1,510 s each on 16 vCPUs (AMD EPYC, Intel Xeon)."]}